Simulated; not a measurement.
{"subject": "Segregation of B to the coherent interface of Rh(111) with Ru(0001)", "series": ["Guests at the coherent interface of Rh(111) with Ru(0001), in which the guest changes", "B at the interfaces of Rh (fcc), in which the other material or the faces that meet changes"], "method": "Plane-wave PAW r²SCAN, at a cutoff of 450 eV, with no spin–orbit coupling, zero-point energy or entropy. The periodic cell has 132 sites and one guest for every 0.75 nm² of the interface, 9.3 Å from its images. Its size is fixed, and its second interface, whose atoms are held, is 15.4 Å away across the Rh. The learned potential PET-MAD proposed forms at the interface from 35 starts. r²SCAN relaxed 5 of those forms, mostly the likeliest to be lowest. The perfect crystal, in a cell of 108 sites, was searched likewise. The starts had the guest both on sites and in holes, and an atom that it replaces goes to the perfect crystal. A guest beside a vacancy wasn't tried, and a large one may lie lower there. Nor was it tried on the sites of the Ru or inside that, where it may lie lower. Relaxations ran to 0.015 eV/Å, looser than the program's default, on 6 k-points with a Gaussian smearing of 0.25 eV. Each energy is a single point on 33 k-points, at a smearing of 0.15 eV, with a search for lower electronic states, extrapolated to no smearing. In those the program solves a few k-points and interpolates to the rest, which isn't its default, and the search's trials take a coarser mesh. The other cells' meshes are about as dense. The other methods are such single points on r²SCAN's lowest structures, scaled to their own volume of Rh: PBEsol (360 eV, lengths × 0.9943) and RPBE (360 eV, lengths × 1.0142). Neighbours are an element's atoms up to 1.25 times as far as its nearest. A segregation energy is a form's energy less that of the guest's lowest form in the perfect crystal, so a negative one means that the interface binds it. Whether the guest would dissolve or precipitate isn't tested.", "known_errors": "In our tests on 6 cases at interfaces, twice the area moved the lowest segregation energy by 0.04 eV on average (8% of the mean size, and at most 0.11 eV), and the change in the work of separation by 0.07 eV on average (8% of the mean size, and at most 0.18 eV). Harder searches on other potentials found a form over 0.05 eV lower, in the bulk or at the interface, in none of 20 random cases, and on the faces in 4 of 20. None of those tests had a compound wire or SiO2. ", "lab_check": "Too few measurements could be compared to pass or fail our segregation energies at interfaces. Against the only one, a loosely measured enthalpy at Al's interface with Al₂O₃, r²SCAN bound the guest too weakly, by 57% of the measured size.", "clean_interface": {"method": "r²SCAN", "surface_cells_of_wire_and_partner": [1, 1], "angle_between_their_shortest_lattice_vectors_deg": 0.0, "wire_strain_percent": 0, "partner_principal_strains_percent": [-0.6, -0.6], "wire_thickness_A": 15.4, "partner_thickness_A": 8.5, "wire_atoms_in_a_full_layer": 12, "wire_atoms_added_at_the_interface": 0, "wires_outer_layers": [{"atoms": 12, "spacing_from_the_partners_first_layer_A": 2.16}], "pairs_across_the_interface": {"Rh-Ru": {"shortest_A": 2.66, "within_3.46_A": {"pairs_per_nm2": 48.0, "mean_A": 2.66}}}, "work_of_separation_J_m2": 5.1, "work_of_parting_one_layer_within_the_wire_J_m2": 4.34, "found_by": "learned potentials' searches over translations and the number of the wire's atoms, with the lowest forms relaxed in r²SCAN. The orientation and termination were chosen, and the interface was kept sharp."}, "in_the_perfect_crystal": [{"form": "interstitial", "r²SCAN": {"nearest_site_of_the_clean_cell_A": 1.9, "guest_to_neighbours_A": {"Rh": [2.03, 2.03, 2.03, 2.03, 2.03, 2.03]}, "guest_Voronoi_volume_A3": 8.3, "largest_move_of_the_host_A": 0.13, "guest_Bader_charge_e": 0.31}}, {"form": "in place of Rh", "r²SCAN": {"site_without_the_guest": {"neighbours": "12 Rh at a mean 2.69 Å", "Voronoi_volume_A3": 13.7}, "guest_off_that_site_A": 1.31, "guest_to_neighbours_A": {"Rh": [2.03, 2.03, 2.03, 2.03, 2.49]}, "guest_Voronoi_volume_A3": 12.1, "largest_move_of_the_host_A": 0.06, "guest_Bader_charge_e": 0.33, "above_the_lowest_eV": 1.23}}], "at_the_interface": [{"form": "interstitial, 2.2 Å from the plane", "such_places_per_nm2": 15.99, "r²SCAN": {"nearest_site_of_the_clean_cell_A": 1.89, "guest_to_neighbours_A": {"Rh": [2.02, 2.02, 2.02, 2.04, 2.04, 2.04]}, "guest_Voronoi_volume_A3": 8.4, "largest_move_of_the_host_A": 0.13, "guest_Bader_charge_e": 0.28, "segregation_energy_eV": -0.07}}, {"form": "interstitial, 4.4 Å from the plane", "such_places_per_nm2": 15.99, "r²SCAN": {"nearest_site_of_the_clean_cell_A": 1.89, "guest_to_neighbours_A": {"Rh": [2.02, 2.02, 2.03, 2.03, 2.03, 2.03]}, "guest_Voronoi_volume_A3": 8.3, "largest_move_of_the_host_A": 0.13, "guest_Bader_charge_e": 0.31, "segregation_energy_eV": -0.06}}, {"form": "interstitial, 0.2 Å from the plane", "such_places_per_nm2": 15.99, "r²SCAN": {"nearest_site_of_the_clean_cell_A": 1.79, "guest_to_neighbours_A": {"Rh": [1.97, 1.97, 1.98], "Ru": [2.09, 2.09, 2.09]}, "guest_Voronoi_volume_A3": 8.4, "largest_move_of_the_host_A": 0.19, "guest_Bader_charge_e": 0.15, "segregation_energy_eV": 0.65}}, {"form": "in place of Rh, 2.5 Å from the plane", "such_places_per_nm2": 15.99, "r²SCAN": {"site_without_the_guest": {"neighbours": "12 Rh at a mean 2.70 Å", "Voronoi_volume_A3": 13.8}, "guest_off_that_site_A": 1.42, "guest_to_neighbours_A": {"Rh": [2.01, 2.01, 2.04, 2.04, 2.4]}, "guest_Voronoi_volume_A3": 12.1, "largest_move_of_the_host_A": 0.08, "guest_Bader_charge_e": 0.31, "segregation_energy_eV": 1.25}}, {"form": "in place of Rh, 1.9 Å from the plane", "such_places_per_nm2": 15.99, "r²SCAN": {"site_without_the_guest": {"neighbours": "3 Ru at a mean 2.66 Å and 9 Rh at a mean 2.70 Å", "Voronoi_volume_A3": 13.7}, "guest_off_that_site_A": 1.38, "guest_to_neighbours_A": {"Rh": [2.02, 2.02, 2.03, 2.03, 2.44]}, "guest_Voronoi_volume_A3": 12.1, "largest_move_of_the_host_A": 0.07, "guest_Bader_charge_e": 0.32, "segregation_energy_eV": 1.49}}], "lowest_form": {"segregation_energy_eV": {"r²SCAN": -0.07, "PBEsol": -0.07, "RPBE": -0.08}, "agreement": "The methods agree on the sign. In r²SCAN, PBEsol and RPBE the interface binds the guest. They span 0.01 eV, or 12% of the largest."}, "cohesion": {"method": "The cell is parted between its two materials by 13 Å of vacuum, with a dipole correction, and relaxed. The change in the work of separation is the guest's energy on the faces less that in its lowest form at the interface (Rice and Wang's measure), so a positive one strengthens it and a negative one embrittles it. This is ideal brittle parting, with no plasticity, and it matters only as far as the guest gathers there. r²SCAN relaxed 4 of the potential's forms on the faces. The two materials stay joined at the cell's second interface.", "lab_check": "This sort missed its lab check, of the sign of a guest's effect on adhesion. With the guest in the lowest form that counted on either face, r²SCAN (in some cases r²SCAN+rVV10) had the right sign in 12 of 13 cases where it lowers a measured adhesion, and in 6 of 11 where it raises one (3 of 11 before we found values on oxides' faces unsound, and stopped counting them). With the guest kept on the wire's face those were 9 of 13 and 9 of 11. Most of the measurements are loose, and a bare face can be far more reactive than a real one.", "doubts": ["Some of these results are doubtful; see the notes after them."], "with_the_guest_on_the_face_of_the_wire": {"form": "added, 0.9 Å beneath the outermost plane of the face of Rh", "r²SCAN": {"guest_to_neighbours_A": {"Rh": [2.01, 2.01, 2.01, 2.08, 2.08, 2.08]}, "guest_Voronoi_volume_A3": 8.5, "largest_move_of_the_host_A": 0.26, "guest_Bader_charge_e": 0.33, "change_in_work_function_eV": -0.01, "segregation_energy_eV": -0.33}, "change_in_work_of_separation_eV_per_guest": {"r²SCAN": -0.25, "PBEsol": -0.26, "RPBE": -0.17}, "at_this_coverage": {"r²SCAN": {"J_m2": -0.05, "percent_of_the_clean_work": -1.0}}, "agreement": "The methods agree on the sign. In r²SCAN, PBEsol and RPBE it lowers the work of separation of the interface. They span 0.09 eV, or 35% of the largest."}, "with_the_guest_on_the_face_of_the_other_material": {"form": "added, 1.2 Å beyond the outermost plane of the face of Ru", "r²SCAN": {"guest_to_neighbours_A": {"Ru": [2.0, 2.0, 2.01]}, "largest_move_of_the_host_A": 0.11, "guest_Bader_charge_e": 0.03, "change_in_work_function_eV": 0.16, "segregation_energy_eV": 0.08}, "change_in_work_of_separation_eV_per_guest": {"r²SCAN": 0.16, "PBEsol": 0.17, "RPBE": 0.31}, "at_this_coverage": {"r²SCAN": {"J_m2": 0.03, "percent_of_the_clean_work": 0.7}}, "agreement": "The methods agree on the sign. In r²SCAN, PBEsol and RPBE it raises the work of this parting, which isn't the easiest. They span 0.15 eV, or 48% of the largest."}, "notes_on_the_results": {"doubts": ["In r²SCAN, on the faces, the cell without the guest is magnetic, which may be an artefact.", "The clean Rh parts more easily within itself, so this isn't where the joint would break, and its own atoms may also gain by staying on the other face."]}}, "structure": {"about": "The lowest form at the interface, relaxed in r²SCAN, in Å, from the guest outwards. The interface is normal to z.", "cell": [[8.062, 4.654, 0.0], [-8.062, 4.654, 0.0], [1.344, -0.776, 23.932]], "atoms": "B 0.00 0.00 0.00; Rh -1.43 -0.83 -1.17; Rh 1.43 -0.82 -1.17; Rh 0.00 1.65 -1.17; Rh 1.43 0.83 1.20; Rh 0.00 -1.65 1.20; Rh -1.43 0.83 1.20; Rh 0.00 -3.12 -1.10; Rh -2.71 1.56 -1.10; Rh 2.71 1.56 -1.10; Rh 0.00 0.00 -3.33; Rh 2.71 -1.56 1.16; Rh 0.00 3.13 1.16; Rh -2.71 -1.56 1.16; Ru 0.00 0.00 3.35; Rh -4.04 -0.77 -1.09; Rh -1.35 3.89 -1.09; Rh 4.05 -0.77 -1.09; Rh -1.34 -2.33 -3.31; Rh 1.34 -2.33 -3.31; Rh -2.69 0.01 -3.31; Rh 2.69 0.01 -3.31; Rh -1.36 2.33 -3.31; Rh 1.36 2.33 -3.31; Rh 1.36 -3.88 1.15; Rh 4.04 0.77 1.15; Rh -4.04 0.77 1.15; Ru -1.35 -2.32 3.33; Ru 1.36 -2.32 3.33; Ru -2.69 0.00 3.33; Ru 2.70 0.00 3.33; Ru -1.34 2.34 3.33; Ru 1.34 2.34 3.33; Ru 0.00 -1.55 5.44; Ru -1.34 0.78 5.44; Ru 1.35 0.78 5.44; Rh -5.37 1.54 -1.09; Rh -4.03 -2.32 -3.29; Rh 5.38 1.54 -1.09; Rh 0.00 4.65 -3.29; Rh -4.04 2.33 -3.29; Rh 0.00 -1.55 -5.49; Rh -1.35 0.78 -5.49; Rh 1.35 0.78 -5.49; Rh 5.38 -1.54 1.15; Rh -5.38 -1.54 1.15; Ru -4.03 -2.32 3.33; Ru 0.00 -4.65 3.32; Ru 4.03 -2.32 3.32; Ru -2.69 -1.55 5.45; Ru 2.69 -1.55 5.45; Ru 0.00 3.11 5.45; Rh -2.69 -1.55 -5.49; Rh 2.69 -1.55 -5.49; Rh -5.37 0.00 -3.30; Rh 5.38 0.00 -3.30; Rh 0.00 3.11 -5.49; Ru -5.37 0.00 3.32; Ru 5.38 0.00 3.32; Ru -1.34 -3.88 5.43; Ru -4.03 0.78 5.43; Ru 1.34 -3.88 5.43; Ru 4.03 0.78 5.43; Rh -6.70 -0.77 -1.09; Rh 6.71 0.77 1.15; Rh 4.03 0.78 -5.49; Rh -4.03 0.78 -5.49; Rh -2.69 3.11 -5.49; Ru 0.00 0.00 7.58; Ru -5.37 -1.55 5.43; Ru 5.38 -1.55 5.43; Rh 0.00 1.55 -7.68; Rh -1.34 -0.78 -7.68; Rh 1.34 -0.78 -7.68; Rh -5.37 -1.55 -5.49; Ru -1.34 -2.33 7.57; Ru -2.69 0.00 7.57; Ru 1.35 -2.33 7.57; Ru -1.34 2.33 7.57; Ru 2.69 0.00 7.57; Ru 1.35 2.33 7.57; Rh -2.69 1.55 -7.68; Rh 2.69 1.55 -7.68; Rh 0.00 -3.10 -7.68; Rh 1.34 3.88 -7.68; Rh 4.03 -0.77 -7.68; Rh -1.34 3.88 -7.68; Rh -2.69 -3.10 -7.68; Rh -4.03 -0.77 -7.68; Rh -6.72 0.78 -5.49; Rh 6.72 0.78 -5.49; Ru 0.00 -4.65 7.57; Ru -4.03 -2.33 7.57; Ru 4.03 -2.33 7.57; Ru -5.37 0.00 7.57; Ru 5.38 0.00 7.57; Rh -5.38 1.55 -7.68; Ru -1.34 0.77 9.68; Ru 1.34 0.77 9.68; Ru 0.00 -1.55 9.68; Rh 0.00 0.00 -9.86; Ru 0.00 3.10 9.68; Ru -2.69 -1.55 9.68; Ru 2.69 -1.55 9.68; Rh -1.34 -2.33 -9.86; Rh 1.34 -2.33 -9.86; Rh -2.69 0.00 -9.86; Rh 2.69 0.00 -9.86; Rh 1.34 2.33 -9.86; Rh -1.34 2.33 -9.86; Ru 2.69 3.10 9.68; Ru -4.03 0.77 9.68; Ru 4.03 0.77 9.68; Ru 1.34 -3.88 9.68; Rh -4.03 -2.33 -9.86; Rh -4.03 2.33 -9.86; Ru 5.38 -1.55 9.68; Rh 5.37 0.00 -9.86; Rh -5.37 0.00 -9.86; Ru 6.72 0.77 9.68; Rh 0.00 0.00 11.85; Rh -1.34 2.33 11.85; Rh 1.34 2.33 11.85; Rh -2.69 0.00 11.85; Rh 2.69 0.00 11.85; Rh -1.34 -2.33 11.85; Rh 1.34 -2.33 11.85; Rh 4.03 2.33 11.85; Rh 4.03 -2.33 11.85; Rh -8.06 0.00 -9.86; Rh -5.37 0.00 11.85; Rh 5.38 0.00 11.85; Rh 8.06 0.00 11.85"}, "run_times": ["relaxations with the learned potential PET-MAD, which propose the guest's sites, 4 runs (108 to 132 atoms): 86 to 178 s each on 16 vCPUs (AMD EPYC).", "r²SCAN relaxation, 10 runs (108 to 133 atoms): 100 to 519 s each on 8 vCPUs (AMD EPYC).", "r²SCAN single point, with a search for lower electronic states, in the DFT code, 3 runs (108 to 132 atoms): 33 to 122 s each on one H200.", "r²SCAN single point, with a search for lower electronic states, in the DFT code (109 atoms): 34 s on one H100.", "PBEsol stresses of the perfect crystal, for its lattice, in the DFT code (1 atoms): 6 s on 16 vCPUs (AMD EPYC).", "PBEsol single point, with a search for lower electronic states, in the DFT code, 2 runs (108 to 109 atoms): 144 to 432 s each on 8 vCPUs (AMD EPYC).", "RPBE stresses of the perfect crystal, for its lattice, in the DFT code (1 atoms): 5 s on 16 vCPUs (AMD EPYC).", "RPBE single point, with a search for lower electronic states, in the DFT code, 2 runs (108 to 109 atoms): 247 to 432 s each on 8 vCPUs (AMD EPYC).", "r²SCAN single point, with a search for lower electronic states, in the DFT code, 6 runs (132 to 133 atoms): 884 to 2,493 s each on 16 vCPUs (AMD EPYC, Intel Xeon).", "PBEsol single point, with a search for lower electronic states, in the DFT code, 2 runs (132 to 133 atoms): 291 to 665 s each on 16 vCPUs (AMD EPYC, AMD EPYC 9R45).", "RPBE single point, with a search for lower electronic states, in the DFT code, 2 runs (132 to 133 atoms): 568 to 590 s each on 16 vCPUs (Intel Xeon 6975P-C).", "r²SCAN relaxation (132 atoms): 20 s on one H200.", "r²SCAN relaxation, 5 runs (132 to 133 atoms): 335 to 946 s each on 16 vCPUs (AMD EPYC, AMD EPYC 9755, AMD EPYC 9R45, Intel Xeon 6975P-C).", "r²SCAN single point, with a search for lower electronic states, in the DFT code, 2 runs (133 atoms): 5,125 to 5,312 s each on 32 vCPUs (Intel Xeon).", "PBEsol single point, with a search for lower electronic states, in the DFT code, 2 runs (133 atoms): 40 to 46 s each on one H100.", "PBEsol single point, with a search for lower electronic states, in the DFT code (132 atoms): 1,099 s on 32 vCPUs (AMD EPYC 9755).", "RPBE single point, with a search for lower electronic states, in the DFT code, 2 runs (133 atoms): 45 to 59 s each on one H100.", "RPBE single point, with a search for lower electronic states, in the DFT code (132 atoms): 885 s on 32 vCPUs (Intel Xeon)."]}